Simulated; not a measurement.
{"formula": "RbSnMoF6", "space_group": "Imma", "property": "effective masses", "method": {"name": "r²SCAN+U without spin–orbit coupling or phonons, as the bare bands' conductivity masses, averaged over each edge's carriers at 300 K", "program": "The DFT code and BoltzTraP2 26.3.1", "known_error": "We have no test on magnets, whose masses depend strongly on the functional and the U."}, "notes": ["A carrier's mass is the harmonic mean over directions.", "The distance to the next band is the least at one k-point, among the states within 0.1 eV of the edge.", "Spin–orbit coupling on its heavy atoms can change the masses markedly.", "The moments are held in their order, which a real crystal may have lost at 300 K. Another order, even of nearly the same energy, can halve or double a heavy mass.", "These masses can depend strongly on the U, and with the same U two codes differed by a quarter in one of our tests. Real carriers in such a crystal may hop as small polarons, which are left out.", "The remaining notes are on the crystal's structure and ground state.", "The gap in r²SCAN+U may be too narrow, but a U on Mo or W can also open a gap in a crystal that is really a metal.", "r²SCAN+U can choose the wrong magnetic order, or give one to a crystal that really has none."], "caution": "The crystal's structure or ground state is in some doubt; see the notes after the results.", "values": {"electron_mass_mₑ": 0.9, "electron_masses_by_direction_mₑ": {"along a": 0.77, "along c": 0.89, "along b": 1.1}, "electron_density_of_states_mass_mₑ": 0.89, "effective_density_of_conduction_states_at_300_K_per_cm3": 2.1e+19, "distance_to_the_next_conduction_band_of_its_spin_eV": 0.59, "hole_mass_mₑ": 2.3, "hole_masses_by_direction_mₑ": {"along b": 1.2, "along a": 2.5, "along c": 9.3}, "hole_density_of_states_mass_mₑ": 2.3, "effective_density_of_valence_states_at_300_K_per_cm3": 8.6e+19, "distance_to_the_next_valence_band_of_its_spin_eV": 0.18}, "structure": {"cell": {"a": 7.671, "b": 7.866, "c": 10.808}, "sites": [["Rb", "4e", 0, 0.25, 0.5922], ["Sn", "4a", 0, 0, 0], ["Mo", "4c", 0.25, 0.25, 0.25], ["F", "4e", 0, 0.25, 0.1787], ["F", "4e", 0, 0.25, 0.8862], ["F", "16j", 0.2184, 0.0678, 0.3835]], "relaxed_in": "r²SCAN+U (U = 2.7 eV on Mo)", "starting_structure": "a calculated one from the Alexandria database"}, "ground_state": {"method": "r²SCAN+U", "program": "dft", "energy_above_hull_meV_per_atom": 74, "magnetic_order": "antiferromagnetic", "kind_of_order_is_decided_in_this_method": false}, "notes_on_the_results": {"notes": ["The magnetic cell is twice as large as the crystal's primitive cell. That folds the bands, so the next band can be the same one, brought from another wavevector.", "The remaining notes are on the crystal's structure and ground state.", "The magnetic order is undecided, since the lowest states are too close to rank with confidence.", "The gap depends on the order: in r²SCAN+U and on the same k-points, another state, with a net moment of 3.0 μB per formula unit, has a gap that is 0.22 eV narrower."]}, "run_times": {"this_property": ["r²SCAN+U single point with band energies, 5 runs (36 atoms, 64 k-points, spin-polarised): from 90 s (bands at 24 k-points) to 6.6 min (bands at 320 k-points) on 16 vCPUs (Intel Xeon), summing to 19 min.", "BoltzTraP2, band interpolation and Boltzmann transport (36 atoms, 12 bands, 244 irreducible k-points): 5 s on 4 vCPUs (AMD EPYC).", "Together these used 5.2 vCPU-hours."]}}